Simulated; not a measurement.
{"formula": "Zn(VO)2(PO4)2", "space_group": "Fdd2", "property": "magnetic ground state among collinear orders", "method": {"name": "r²SCAN+U (U = 1 eV on V)", "program": "dft", "known_error": "On oxides and halides with a U in our tests, it told rightly whether a magnet has a net moment or is an antiferromagnet in 158 of 184, missed measured ordered moments by 0.3 μB on average, and gave an order to 10 of 11 that really have none. Its competing phases and elements may have used any of our builds. Put on one zero, their energies agreed within 0.13 meV per atom in nine of ten, but about one magnetic run in fifty ended in another state."}, "notes": ["The moments are spins alone, and a site's is that within a sphere whose radius is about 0.4 of its atom's shortest bond.", "A label such as O1 counts that element's sites, in the structure's order.", "A U can give moments to a compound with one d electron that really has none, as it does the metal SrVO₃, and VO₂, whose ions really pair."], "caution": "Some of these results are doubtful; see the notes after them.", "structure": {"cell": {"a": 11.126, "b": 15.916, "c": 7.129}, "sites": [["Zn", "8a", 0, 0, 0], ["V", "16b", 0.1091, 0.115, 0.6254], ["P", "16b", 0.0056, 0.2927, 0.5087], ["O", "16b", 0.0091, 0.4185, 1.0098], ["O", "16b", 0.0082, 0.1401, 0.8566], ["O", "16b", 0.0194, 0.339, 0.6935], ["O", "16b", 0.1136, 0.2339, 0.4686], ["O", "16b", 0.1103, 0.2625, 0.0299]], "relaxed_in": "r²SCAN+U (U = 1 eV on V)", "starting_structure": "a calculated one from the Alexandria database"}, "values": {"magnetic_order": "ferromagnetic", "kind_of_order_is_decided_in_this_method": false, "net_moment_μB_per_formula_unit": 2.0, "magnetisation_T": 0.15, "site_moments_μB": {"V": 0.74, "O1": -0.12}, "list_of_orders": [{"order": "parallel spins", "energy_meV_per_magnetic_atom": 0}, {"order": "spins opposed in none of the V–V pairs at 3.32 Å, all at 4.37 Å and all at 4.39 Å", "energy_meV_per_magnetic_atom": 0.3}, {"order": "spins opposed in 1/4 of the V–V pairs at 3.32 Å, 3/4 at 4.37 Å and all at 4.39 Å", "energy_meV_per_magnetic_atom": 0.9}, {"order": "spins opposed in half of the V–V pairs at 3.32 Å, half at 4.37 Å and half at 4.39 Å", "energy_meV_per_magnetic_atom": 1.9}, {"order": "spins opposed in all of the V–V pairs at 3.32 Å, all at 4.37 Å and none at 4.39 Å", "energy_meV_per_magnetic_atom": 3.5}]}, "ground_state": {"method": "r²SCAN+U", "program": "dft", "energy_above_hull_meV_per_atom": 54}, "notes_on_the_results": {"notes": ["By their coarse meshes of k-points, the list's energies can be several meV off.", "The magnetic order is undecided, since the lowest states are too close to rank with confidence. One of them has opposed spins and no net moment, and the values are for another.", "This is the lowest state found from 12 collinear starts. The list's distances and energies, per V, are from rougher runs with fewer k-points, on the structure relaxed from parallel spins. With the full k-points, and relaxed only where that promised a gain, the best other state lies 0.3 meV per V higher. In the rougher runs, an opposed order at +2.2 meV per V has a gap in r²SCAN+U that is 0.32 eV wider than parallel spins'. The list leaves out further states, from +1.9 up.", "The electrons with a U may settle in several states, and this is the lowest that a search found in this cell."]}}